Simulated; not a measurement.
{"formula": "Y2O3", "space_group": "P-3m1", "property": "surface energy and band edges", "of": {"face": "(0 0 0 1)", "termination": "O, with Y at 0.61 Å beneath it as cut"}, "method": {"name": "r²SCAN on a slab, with HSE06 for the band edges that are marked so", "program": "dft", "known_error": "In our tests on ten faces, ionisation energies were on average 0.4 eV off in HSE06 and 0.8 in r²SCAN, and up to 1.1 and 1.7 too low (MgO), and seven faces' affinities 0.3 and 0.4 eV off on average, and up to 0.9 and 1.2; the surface energy is untested."}, "notes": ["The cut breaks 17.3 Y–O (2.32 Å) bonds per nm², for the two new faces together.", "The slab is bare and stoichiometric. A learned potential (PET-OMat) chose its cut and starting positions, from which r²SCAN relaxed it, with its middle held. A reconstruction may have been missed.", "The remaining notes are on the crystal's structure and ground state.", "The gap in r²SCAN is typically 20 to 30% too narrow, by our tests."], "caution": "The crystal's structure or ground state is in some doubt; see the notes after the results.", "values": {"surface_energy_J_per_m2": 0.91, "ionisation_energy_eV": 6.44, "electron_affinity_eV": 1.76, "ionisation_energy_hse06_eV": 7.13, "electron_affinity_hse06_eV": 1.39, "gap_at_face_eV": 4.69, "tensile_surface_stress_averaged_over_directions_N_per_m": 4.3, "outer_atoms_move_out_from_slab_middle_A": {"O": 0.03}}, "measured": ["Measured on Y2O3 (Ia-3): electron affinity 1.84 eV.", "Measured on Y2O3 (cubic, Ia-3): mean surface energy 1.66 J/m² (surface enthalpy)."], "structure": {"cell": {"a": 3.656, "c": 5.847}, "sites": [["Y", "2d", "1/3", "2/3", 0.2492], ["O", "1a", 0, 0, 0], ["O", "2d", "1/3", "2/3", 0.6467]], "relaxed_in": "r²SCAN", "starting_structure": "a calculated one from the Open Quantum Materials Database", "slab": {"atoms": 20, "thickness_A": 23.4, "surface_cell": {"a": 3.66, "b": 3.66, "gamma": 120.0}}}, "ground_state": {"method": "r²SCAN", "program": "dft", "energy_above_hull_meV_per_atom": 55, "magnetic_order": "none"}, "notes_on_the_results": {"notes": ["The remaining notes are on the crystal's structure and ground state.", "The crystal lies 55 meV per atom above another structure of this formula, a measured one (COD 1513300) in space group Ia-3."]}, "run_times": {"this_property": ["The learned potential PET-OMat, first guess at the structure, which DFT may not use (5 atoms): 11 s on 4 vCPUs (AMD EPYC).", "The learned potential PET-OMat, screening and relaxations of candidate slabs, 3 runs (at most 128 atoms): from 35 s (1 face) to 2.1 min (12 faces) on 16 vCPUs, summing to 4.1 min.", "r²SCAN relaxation in a fixed cell, 2 runs (25 k-points, cell with vacuum): 8 s (15 atoms, 4 steps) and 8 s (20 atoms, 2 steps) on 4 vCPUs (AMD EPYC).", "r²SCAN relaxation in a fixed cell, 4 runs (cell with vacuum): from 13 s (30 atoms, 15 k-points, 6 steps) to 39 s (80 atoms, 10 k-points, 5 steps) on 16 vCPUs (AMD EPYC), summing to 92 s.", "r²SCAN single point, 8 runs: from 3 s (5 atoms, 180 k-points) to 25 s (30 atoms, 18 k-points, cell with vacuum) on 4 vCPUs (AMD EPYC), summing to 73 s.", "r²SCAN single point, 4 runs (cell with vacuum): from 12 s (60 atoms, 4 k-points) to 36 s (80 atoms, 12 k-points) on 16 vCPUs (AMD EPYC), summing to 87 s.", "r²SCAN single point with band energies, 3 runs: from 4 s (5 atoms, 100 k-points, bands at 1 k-point) to 13 s (20 atoms, 36 k-points, bands at 16 k-points, cell with vacuum) on 4 vCPUs (AMD EPYC), summing to 21 s.", "r²SCAN single point with band energies, 2 runs (cell with vacuum): 27 s (40 atoms, 18 k-points, bands at 32 k-points) and 82 s (80 atoms, 12 k-points, bands at 26 k-points) on 16 vCPUs (AMD EPYC).", "HSE06 single point with band energies (5 atoms, 100 k-points, bands at 2 k-points): 6 s on 16 vCPUs (AMD EPYC).", "HSE06 single point, 3 runs (cell with vacuum): from 19 s (15 atoms, 16 k-points) to 14 min (60 atoms, 4 k-points) on 16 vCPUs (AMD EPYC), summing to 18 min.", "Together these used 7.2 vCPU-hours.", "These runs were for 3 cuts of its faces together."]}}